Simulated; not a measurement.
{"material": "amorphous SiO₂/largely crystalline HfO₂ with an oxide layer of 50% Ac and 50% P", "family": "dipole layers between amorphous silica and largely crystalline hafnia", "design": {"dopant": "P", "codopant": "Ac", "share": 50}, "added_cations_1e14_per_cm2": {"Ac": 3.63, "P": 3.63}, "method": "Learned potentials made this structure. NEP89 quenched the two films, and PET-MAD relaxed them, and then, with every mass set to 25 u, melted the middle of the stack at 5000 K, held it at 3200 K for 4.5 ps, cooled it to 1400 K in 9 ps and then to 100 K, and relaxed it. r²SCAN at 500 eV (PAW, Γ point, dipole correction) then relaxed it for up to 12 steps, towards 0.12 eV/Å. Atoms tagged 0 stayed where the potentials put them, and those tagged 2 moved as one body. The undoped stacks' and crystalline oxides' values were calculated beforehand in the DFT code, with the same PAW files. A threshold shift is the vacuum step of a blank, which is the same stack with a layer of HfO₂, less this stack's. In trials with P alone, no chain of bonds joined the silica to the hafnia in 3 of 16 cells. The shift of such a cell is that of two separate faces with the oxide between them, and not of a bonded gate stack.", "check_against_measurements": "This method missed its check: for six elements, differences between mean shifts were 0.32 V off, where 0.25 was allowed and predicting no change gives 0.44. That supports a large change's direction, and not its size. The other quantities are unchecked. No measured shift was compared for Ac. No measured shift was compared for P.", "limits": "There is no silicon channel, gate metal or fixed charge, and the layer was put at the interface by hand. The potentials have no explicit long-range electrostatics. PET-MAD's energies favour large dipoles more than r²SCAN's do, so it probably exaggerates differences between layers. The slab's free faces can set its gap. The melt's height is fixed by an assumed volume for each oxide, which the added thickness mostly repeats.", "note": "This is one small glass. Its step scatters from glass to glass by 0.6 to 1.2 V, depending on the layer, so only the mean of many is a prediction. A state's shares are as the DFT code divides it among the atoms, and another division would give other shares.", "zero_of_the_shifts": "The blank only adds HfO₂ to HfO₂, which should shift nothing, yet its vacuum step lies 0.26 ± 0.05 V from that of the stack with no layer, for an unknown cause. So the zero of these shifts is unsure by about that much, and those from the blank were mostly more negative than the measured ones.", "threshold_shift_of_all_cells_V": {"mean": -0.328, "standard_error": 0.091, "cells": 127, "mean_from_the_stack_with_no_layer": -0.067}, "r2SCAN": {"vacuum_step_hafnia_less_silica_eV": -1.191, "slab_gap_eV": 3.963, "highest_filled_state_shares": {"O": 0.96, "Si": 0.0, "Hf": 0.02, "P": 0.0, "Ac": 0.02}, "lowest_empty_state_shares": {"O": 0.4, "Si": 0.0, "Hf": 0.6, "P": 0.0, "Ac": 0.0}, "threshold_shift_V": -0.505, "largest_force_left_eV_per_angstrom": 0.116, "dopants": {"Ac": {"effective_coordination_number": 5.43, "oxygen_bond_angstrom": 2.55, "share_of_its_oxygens_on_Si": 0.26, "share_of_its_oxygens_on_Hf": 0.53}, "P": {"effective_coordination_number": 3.96, "oxygen_bond_angstrom": 1.542, "share_of_its_oxygens_on_Si": 0.0, "share_of_its_oxygens_on_Hf": 0.75}}, "Si_O_Si_bridges": 46, "oxygens_on_one_Si": 4, "O_O_bonds": 0}, "structure_from_the_learned_potentials": {"cell_angstrom": [10.5, 10.5, 30.0], "elements": "O O O O O Si Si O O O O O O O Si O O Si O O O Si Si Si Si O O Si O O O Si O Si O O O O O O O Si O O O Si O Si O O Si Si O O Si O Si O O Si Si O O O Si O Si O O Si O Si O O O O Hf Hf O Hf Hf O O O O O O O O Hf O O Hf Hf O Hf O Hf Hf O O O Hf O Hf Hf O Hf O Hf O O O O Hf O Hf Hf O Hf O Hf O Hf O O O O O O O O O O O O O O O Hf Hf Hf O O O P O P Ac O Ac O O O O O Ac P O Ac O P O O O O O O", "tags": "000100001100000111100001011101001111100100100110101111101101001110011110211212212211111222212122211111211222112122121222111211122212112221212112111111111111111111111111", "positions_angstrom": [[8.595, 2.858, 5.114], [7.49, 2.323, 7.424], [4.572, 2.184, 7.708], [4.843, 6.459, 11.587], [8.938, 7.068, 8.365], [7.246, 3.088, 6.015], [4.482, 1.883, 6.119], [7.182, 4.684, 6.298], [4.931, 3.889, 11.849], [4.943, 0.113, 9.292], [0.291, 10.341, 7.778], [3.583, 8.041, 5.662], [9.866, 8.601, 6.072], [5.073, 6.066, 6.226], [10.054, 2.414, 5.716], [10.266, 4.34, 11.63], [0.056, 9.31, 12.705], [4.666, 1.714, 9.221], [3.253, 1.901, 10.064], [5.875, 2.416, 5.435], [7.478, 7.368, 6.264], [3.532, 6.531, 6.266], [8.811, 2.454, 8.346], [5.433, 7.856, 10.952], [6.568, 6.095, 6.801], [8.906, 3.66, 9.389], [2.625, 9.844, 10.296], [2.632, 0.756, 11.057], [2.935, 6.519, 7.787], [3.627, 4.929, 9.675], [10.207, 0.818, 5.378], [3.209, 9.513, 6.25], [2.46, 4.96, 11.925], [10.23, 0.033, 11.736], [9.478, 7.144, 17.786], [3.601, 0.686, 12.36], [8.908, 1.131, 9.218], [2.65, 5.409, 5.452], [6.499, 6.269, 8.422], [5.894, 2.497, 9.919], [4.184, 0.282, 5.874], [2.167, 3.931, 5.993], [1.103, 5.591, 9.701], [8.343, 9.506, 7.891], [10.048, 2.59, 7.326], [7.705, 6.735, 9.432], [6.101, 1.413, 12.286], [9.527, 10.202, 8.788], [6.963, 7.824, 10.392], [0.786, 3.398, 5.29], [3.988, 5.089, 11.256], [0.958, 8.014, 13.07], [9.937, 9.752, 10.302], [4.465, 8.055, 9.676], [0.996, 5.447, 11.328], [2.064, 4.099, 7.628], [3.809, 9.442, 9.27], [0.156, 9.284, 17.12], [1.741, 9.798, 5.654], [8.781, 4.269, 10.865], [8.673, 8.107, 7.096], [3.147, 9.31, 7.852], [8.297, 5.766, 10.574], [5.371, 9.203, 11.871], [5.116, 0.12, 12.644], [3.262, 2.797, 5.589], [2.335, 5.307, 8.698], [6.136, 3.429, 14.809], [0.418, 7.562, 14.516], [6.137, 2.852, 11.482], [9.318, 1.038, 12.604], [0.245, 10.005, 6.188], [3.919, 2.696, 24.819], [5.012, 2.718, 21.152], [5.123, 4.073, 18.917], [1.478, 2.695, 24.88], [9.465, 0.649, 20.595], [2.627, 4.444, 24.454], [9.127, 7.944, 22.866], [0.786, 0.787, 16.881], [0.039, 6.194, 23.356], [9.168, 9.699, 24.816], [2.809, 9.587, 20.539], [0.72, 8.046, 19.181], [1.257, 2.614, 17.418], [1.855, 0.639, 15.108], [2.353, 4.333, 19.5], [9.167, 2.699, 24.818], [6.726, 2.696, 24.873], [2.626, 0.944, 24.453], [6.407, 0.947, 23.055], [7.86, 6.652, 20.659], [7.873, 4.446, 24.447], [4.017, 4.608, 20.589], [1.478, 9.693, 24.878], [0.04, 2.696, 23.35], [9.13, 0.952, 22.862], [5.337, 3.621, 16.913], [3.828, 0.676, 20.831], [0.096, 9.638, 21.285], [6.996, 4.843, 16.54], [4.141, 1.936, 16.756], [2.626, 7.943, 24.456], [1.537, 5.895, 17.153], [6.994, 10.096, 18.132], [5.289, 6.197, 23.346], [6.403, 4.447, 23.056], [7.874, 7.945, 24.448], [2.701, 6.599, 20.331], [6.429, 2.488, 19.604], [3.879, 0.947, 22.868], [9.911, 1.404, 15.578], [6.727, 6.197, 24.871], [3.92, 9.699, 24.825], [6.261, 7.821, 20.681], [3.878, 7.95, 22.869], [1.149, 5.913, 19.165], [7.876, 0.947, 24.445], [1.155, 0.945, 23.064], [0.042, 9.694, 23.349], [5.424, 9.649, 21.276], [8.952, 5.071, 20.802], [2.439, 1.923, 20.38], [5.289, 2.696, 23.347], [6.304, 8.405, 18.851], [5.178, 6.174, 21.152], [10.254, 2.486, 21.124], [1.153, 4.447, 23.068], [1.48, 6.194, 24.886], [3.922, 6.197, 24.822], [10.468, 1.001, 18.923], [6.728, 9.697, 24.874], [3.611, 4.569, 16.435], [0.196, 6.245, 21.165], [9.124, 4.452, 22.863], [3.876, 4.45, 22.866], [9.168, 6.196, 24.827], [7.725, 3.645, 20.311], [1.155, 7.94, 23.067], [0.958, 2.765, 19.385], [5.288, 9.697, 23.35], [1.663, 8.178, 21.022], [2.765, 0.032, 17.626], [6.405, 7.947, 23.057], [7.494, 5.732, 14.26], [7.292, 4.46, 15.042], [1.499, 4.722, 15.009], [10.01, 8.498, 18.254], [7.686, 1.088, 14.76], [5.144, 10.126, 16.973], [9.754, 6.051, 15.657], [7.632, 3.474, 11.718], [2.493, 8.433, 13.074], [7.548, 0.773, 19.854], [6.66, 2.173, 17.612], [8.962, 9.304, 19.026], [0.735, 2.368, 13.973], [4.156, 0.644, 17.56], [5.339, 10.342, 14.192], [3.287, 9.172, 15.096], [0.578, 6.829, 11.994], [2.485, 5.478, 15.946], [10.195, 4.533, 19.216], [3.092, 6.745, 15.404], [4.789, 0.896, 18.994], [7.858, 10.028, 16.455], [8.632, 3.658, 14.951], [1.114, 1.037, 11.565]]}, "structure_after_r2SCAN": {"cell_angstrom": [10.5, 10.5, 30.0], "elements": "O O O O O Si Si O O O O O O O Si O O Si O O O Si Si Si Si O O Si O O O Si O Si O O O O O O O Si O O O Si O Si O O Si Si O O Si O Si O O Si Si O O O Si O Si O O Si O Si O O O O Hf Hf O Hf Hf O O O O O O O O Hf O O Hf Hf O Hf O Hf Hf O O O Hf O Hf Hf O Hf O Hf O O O O Hf O Hf Hf O Hf O Hf O Hf O O O O O O O O O O O O O O O Hf Hf Hf O O O P O P Ac O Ac O O O O O Ac P O Ac O P O O O O O O", "tags": "000100001100000111100001011101001111100100100110101111101101001110011110211212212211111222212122211111211222112122121222111211122212112221212112111111111111111111111111", "positions_angstrom": [[8.595, 2.858, 5.114], [7.49, 2.323, 7.424], [4.572, 2.184, 7.708], [4.901, 6.412, 11.546], [8.938, 7.068, 8.365], [7.246, 3.088, 6.015], [4.482, 1.883, 6.119], [7.182, 4.684, 6.298], [4.926, 3.858, 11.847], [4.95, 0.104, 9.272], [0.291, 10.341, 7.778], [3.583, 8.041, 5.662], [9.866, 8.601, 6.072], [5.073, 6.066, 6.226], [10.054, 2.414, 5.716], [10.255, 4.258, 11.542], [0.45, 9.192, 12.614], [4.67, 1.706, 9.226], [3.278, 1.88, 10.108], [5.875, 2.416, 5.435], [7.478, 7.368, 6.264], [3.532, 6.531, 6.266], [8.811, 2.454, 8.346], [5.422, 7.838, 10.917], [6.568, 6.095, 6.801], [8.856, 3.696, 9.333], [2.635, 9.837, 10.296], [2.628, 0.734, 11.088], [2.935, 6.519, 7.787], [3.633, 4.916, 9.654], [10.207, 0.818, 5.378], [3.209, 9.513, 6.25], [2.466, 4.938, 11.884], [10.311, -0.124, 11.742], [9.994, 5.785, 17.974], [3.556, 0.617, 12.43], [8.936, 1.137, 9.227], [2.65, 5.409, 5.452], [6.499, 6.269, 8.422], [5.896, 2.51, 9.89], [4.184, 0.282, 5.874], [2.167, 3.931, 5.993], [1.094, 5.581, 9.677], [8.343, 9.506, 7.891], [10.048, 2.59, 7.326], [7.708, 6.729, 9.436], [6.036, 1.371, 12.219], [9.527, 10.202, 8.788], [6.964, 7.83, 10.377], [0.786, 3.398, 5.29], [3.995, 5.061, 11.239], [1.267, 7.832, 12.906], [9.937, 9.686, 10.283], [4.467, 8.035, 9.634], [0.983, 5.342, 11.292], [2.064, 4.099, 7.628], [3.814, 9.436, 9.27], [0.344, 7.952, 17.077], [1.741, 9.798, 5.654], [8.762, 4.243, 10.838], [8.673, 8.107, 7.096], [3.147, 9.31, 7.852], [8.28, 5.756, 10.582], [5.346, 9.183, 11.828], [5.113, 0.088, 12.656], [3.262, 2.797, 5.589], [2.335, 5.307, 8.698], [6.721, 2.67, 14.918], [1.059, 7.404, 14.454], [6.13, 2.816, 11.469], [9.33, 0.637, 12.748], [0.245, 10.005, 6.188], [4.278, 1.446, 24.73], [5.499, 1.458, 21.077], [5.476, 2.912, 18.876], [1.837, 1.445, 24.79], [9.843, -0.574, 20.517], [2.986, 3.195, 24.364], [9.486, 6.694, 22.776], [1.078, -0.496, 16.848], [0.398, 4.944, 23.266], [9.527, 8.45, 24.726], [3.115, 8.52, 20.574], [1.175, 6.961, 19.162], [1.485, 1.41, 17.294], [2.19, -0.381, 15.187], [2.707, 3.208, 19.2], [9.526, 1.449, 24.728], [7.085, 1.447, 24.783], [2.985, -0.305, 24.363], [6.766, -0.303, 22.965], [8.161, 5.404, 20.593], [8.232, 3.196, 24.357], [4.277, 3.284, 20.473], [1.837, 8.443, 24.789], [0.4, 1.446, 23.26], [9.489, -0.297, 22.772], [5.677, 2.651, 16.852], [4.25, -0.461, 20.74], [0.445, 8.407, 21.227], [7.332, 3.939, 16.832], [4.447, 0.946, 16.866], [2.985, 6.694, 24.366], [2.034, 5.039, 17.083], [7.244, 8.815, 18.08], [5.648, 4.947, 23.256], [6.762, 3.197, 22.966], [8.233, 6.696, 24.358], [3.031, 5.38, 20.264], [6.844, 1.326, 19.446], [4.238, -0.303, 22.778], [10.148, 0.185, 15.693], [7.086, 4.947, 24.781], [4.279, 8.449, 24.735], [6.537, 6.519, 20.578], [4.237, 6.701, 22.779], [1.465, 4.764, 19.035], [8.235, -0.303, 24.355], [1.514, -0.304, 22.974], [0.401, 8.444, 23.259], [5.79, 8.411, 21.174], [9.32, 3.865, 20.709], [3.024, 1.029, 20.324], [5.648, 1.446, 23.257], [6.566, 7.101, 18.741], [5.478, 4.874, 21.071], [10.696, 1.226, 21.048], [1.512, 3.197, 22.978], [1.839, 4.944, 24.796], [4.281, 4.947, 24.732], [10.982, -0.289, 18.935], [7.086, 8.448, 24.784], [3.972, 3.6, 16.232], [0.538, 5.037, 21.089], [9.483, 3.203, 22.773], [4.235, 3.201, 22.776], [9.527, 4.946, 24.737], [8.18, 2.375, 20.233], [1.514, 6.691, 22.977], [1.359, 1.59, 19.276], [5.647, 8.448, 23.26], [2.095, 6.979, 20.982], [3.148, -1.07, 17.654], [6.764, 6.698, 22.967], [8.054, 4.979, 14.653], [7.861, 3.664, 15.39], [1.824, 4.009, 14.903], [10.367, 7.234, 18.34], [7.895, 0.234, 14.956], [5.477, 9.107, 16.787], [10.317, 5.728, 15.452], [7.624, 3.436, 11.674], [2.824, 8.011, 12.658], [7.954, -0.401, 19.652], [7.022, 1.164, 17.427], [9.286, 8.01, 19.076], [0.999, 1.595, 14.386], [4.511, -0.429, 17.496], [5.443, 10.175, 14.153], [3.718, 8.287, 14.808], [0.5, 6.68, 12.015], [2.905, 4.625, 15.835], [10.601, 3.288, 19.179], [3.553, 5.862, 15.276], [5.267, -0.326, 18.908], [8.116, 8.779, 16.431], [9.21, 2.908, 15.33], [1.095, 1.001, 11.561]]}, "run_times": ["melt and quench of 2 cells with the learned potential PET-MAD, 64 runs (168 atoms): 2,144 to 7,727 s each on 4 vCPUs (AMD EPYC, Intel Xeon).", "r²SCAN relaxation, 127 runs (168 atoms): 392 to 2,006 s each on 16 vCPUs (AMD EPYC, Intel Xeon).", "HSE06 single point, 4 runs (168 atoms): 931 to 1,715 s each on 16 vCPUs (AMD EPYC, Intel Xeon)."]}